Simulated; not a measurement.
{"formula": "Ag3OsBr2F6", "space_group": "C2/m", "property": "orbital make-up of the electronic states", "method": {"name": "r²SCAN, with Löwdin's projections of the states", "program": "our DFT code", "known_error": "In our tests on 61 crystals, our DFT code and VASP agreed within 0.05 eV on a centre and 1 point on a share nine times in ten, but another choice of orbitals often changes a share by 10 to 60% of itself, and typically moves a centre by 0.1 eV, or by 0.3 for an early metal's d and 0.7 for a metal's p."}, "notes": ["Our DFT code projects the states on free atoms' orbitals, made orthogonal by Löwdin's method, and our own script averages over energy, so counts and shares are approximate.", "A shell's centre is the mean energy of the middle 80% of its filled states, over all its element's atoms, and its marks are the means around their 10% and 90% points. Its count includes its share of the bonds, so a formally empty shell has one too.", "What a shell has below the lowest energy that is counted, as in the 2s bands of N, O and F, is left out, so its count can be short.", "Energies are from the valence-band top, and states are counted down to −12 eV. A shell may have gaps between its marks, so its centre is a mean and needn't be a level. Weight in a distant band can pull a mark far out, and the centre too.", "The shares of the highest filled and the lowest empty state are means over any states that are degenerate with them. Those within 0.3 eV can differ, since a flatter band nearby can outweigh that state.", "The rest of the states lies in shells that aren't named, such as most elements' outer s, or in no orbital, as between the atoms. Most metals' empty p shells aren't projected on, so their neighbours' counts and shares take in part of that weight.", "These states are calculated without spin–orbit coupling, which would split Br 4p and Os 5d.", "The remaining notes are on the crystal's structure and ground state.", "With spin–orbit coupling a gap in r²SCAN is usually too narrow, so it needn't be nearer the real one than the gap without.", "The magnetic orders were compared without spin–orbit coupling, which is strong on Os, and can change which is lowest.", "r²SCAN can choose the wrong magnetic order, or give one to a crystal that really has none."], "caution": "The crystal's structure or ground state is in some doubt; see the notes after the results.", "structure": {"cell": {"a": 13.687, "b": 7.046, "c": 4.649, "beta": 91.29}, "sites": [["Ag", "2a", 0, 0, 0], ["Ag", "4f", 0.25, 0.25, 0.5], ["Os", "2d", 0, 0.5, 0.5], ["Br", "4i", 0.1867, 0, 0.1353], ["F", "4i", 0.3876, 0, 0.7289], ["F", "8j", 0.0603, 0.3069, 0.725]], "relaxed_in": "r²SCAN", "starting_structure": "a calculated one from the Alexandria database"}, "values": {"filled_shells": {"Ag 4d": {"electrons_per_atom": 9.9, "centre_eV": -2.03, "lower_mark_eV": -3.5, "upper_mark_eV": -1.0}, "Os 5d": {"electrons_per_atom": 5.0, "centre_eV": -5.27, "lower_mark_eV": -7.9, "upper_mark_eV": -1.0}, "Br 4p": {"electrons_per_atom": 5.5, "centre_eV": -2.57, "lower_mark_eV": -4.4, "upper_mark_eV": -0.5}, "F 2p": {"electrons_per_atom": 5.5, "centre_eV": -5.13, "lower_mark_eV": -7.5, "upper_mark_eV": -3.3}}, "shares_within_0.3_eV_of_the_valence_band_top_percent": {"Ag 4d": 46, "Br 4p": 36, "F 2p": 5, "Os 5d": 4, "the rest": 9}, "shares_within_0.3_eV_of_the_conduction_band_bottom_percent": {"Os 5d": 68, "F 2p": 27, "Ag 4d": 1, "Br 4p": 1, "the rest": 2}, "shares_of_the_highest_filled_state_percent": {"Ag 4d": 47, "Br 4p": 44, "F 2p": 2, "the rest": 8}, "shares_of_the_lowest_empty_state_percent": {"Os 5d": 68, "F 2p": 26, "Ag 4d": 1, "Br 4p": 1, "the rest": 3}}, "ground_state": {"method": "r²SCAN", "program": "our DFT code", "energy_above_hull_meV_per_atom": 0, "magnetic_order": "antiferromagnetic"}, "notes_on_the_results": {"notes": ["The remaining notes are on the crystal's structure and ground state.", "Without a U, the gap in r²SCAN of a compound with moments on an open d shell can be several times too narrow."]}, "run_times": {"this_property": ["Our DFT code, r²SCAN single point with density of states (24 atoms, 5×5×5 k-mesh, 10×10×10 k-mesh for the density of states, spin-polarised): 5.6 min on 16 vCPUs (Intel Xeon)."]}}